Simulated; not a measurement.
{"formula": "Yb2WO6", "space_group": "P2/c", "property": "Bader charges", "method": {"name": "r²SCAN, with Bader's analysis of the density", "program": "our DFT code", "known_error": "In our tests on over 100 crystals, our DFT code's and VASP's mean charges of an element differed by 0.01 e in the median, and by about 0.3 e at most, in perchlorates, where our DFT code's match a calculation with all the electrons."}, "notes": ["Sites are numbered by element in the order of the structure's list, and are given only where an element's atoms differ by 0.05 e or more.", "A Bader charge is not an oxidation state: in a salt it's usually smaller, and in an alloy it also counts how the atoms share the space.", "Our own script averages the atoms' charges, and gives any maximum of the density on a bond between two like atoms of a non-metal or metalloid to those atoms.", "The values leave out spin–orbit coupling.", "The remaining notes are on the crystal's structure and ground state.", "r²SCAN binds trivalent Yb too weakly, by about 0.6 eV for each Yb atom beyond its usual error, and divalent YbCl₂ by 0.4, in our tests against measurement. It also puts Yb's filled 4f levels too high, which narrows the gap of a compound of divalent Yb or closes it.", "The ground state's band edges weren't searched for again with spin–orbit coupling, so its gap with that may be too wide. The ground state's two gaps alone don't show whether spin–orbit coupling has inverted the bands.", "Beside the open 4f shell of trivalent Ce, Eu or Yb, the gap in r²SCAN usually opens at the 4f levels, and was 4 to 8 times too narrow in our tests on five oxides.", "With spin–orbit coupling a gap in r²SCAN is usually too narrow, unless the bands are inverted, so it needn't be nearer the real one than the gap without.", "r²SCAN can choose the wrong magnetic order, or give one to a crystal that really has none."], "caution": "Some of these results are doubtful; see the notes after them.", "values": {"mean_charges_e": null}, "structure": {"cell": {"a": 7.527, "b": 5.268, "c": 11.254, "beta": 104.85}, "sites": [["Yb", "2e", 0, 0.1819, 0.25], ["Yb", "2f", 0.5, 0.2371, 0.25], ["Yb", "4g", 0.3019, 0.309, 0.9218], ["W", "4g", 0.2185, 0.2486, 0.6113], ["O", "4g", 0.0144, 0.1408, 0.8903], ["O", "4g", 0.132, 0.3526, 0.4495], ["O", "4g", 0.2121, 0.4856, 0.2292], ["O", "4g", 0.2827, 0.0338, 0.7711], ["O", "4g", 0.3548, 0.0196, 0.07], ["O", "4g", 0.4377, 0.4686, 0.6026]], "relaxed_in": "r²SCAN", "starting_structure": "a calculated one from the Materials Project"}, "ground_state": {"method": "r²SCAN", "program": "our DFT code", "energy_above_hull_meV_per_atom": 0, "magnetic_order": "ferromagnetic", "kind_of_order_is_decided_in_this_method": false}, "notes_on_the_results": {"notes": ["A run for this analysis departs from the ground state's: a moment differs by 1.84 μB. So one of the two isn't converged, or they are in different states. For that reason its figures, which follow, don't count as the crystal's values.", "Bader charges, in e, as each element's mean: Yb +2.21, W +3.12 and O −1.26.", "Where an element's atoms differ, their charges by site are: O1 −1.18, O2 −1.19, O3 −1.28, O4 −1.32, O5 −1.23 and O6 −1.33.", "The atoms' regions have mean volumes, in Å³, of: Yb 11.8, W 8.9 and O 12.5.", "The remaining notes are on the crystal's structure and ground state.", "Learned potentials relaxed some other structures of this formula and put them higher, and DFT didn't calculate them, so one may still be lower.", "The magnetic order is undecided, since the lowest states are too close to rank with confidence.", "The gap depends on the order: in r²SCAN and on the same k-points, another state, with opposed spins and no net moment, has a gap that is 0.06 eV wider."]}, "run_times": {"this_property": ["Our DFT code, r²SCAN single point with Bader charges (36 atoms, 96 k-points, spin-polarised): 4.8 min on 16 vCPUs (AMD EPYC)."]}}